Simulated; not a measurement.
{"formula": "Hf3Pt12Sn", "space_group": "P4/mmm", "property": "electric field gradients and quadrupole couplings", "method": {"name": "r²SCAN", "program": "dft", "known_error": "These runs use's own PAW data, which differ from the ground state's."}, "notes": ["The gradients are for atoms at rest. Vzz is the tensor's principal value of largest size. A coupling is the size of eQVzz/h, for the isotope's tabulated quadrupole moment Q (Stone, IAEA, INDC(NDS)-0833, 2021). A site's number counts its element's sites in the structure's order.", "Spin–orbit coupling is left out, which can move the gradients at and beside Hf, Pt and Sn. In our tests it moved some heavy elements' by next to nothing, and Bi's in Bi₂Se₃ by over half."], "caution": "Some of these results are doubtful; see the notes after them.", "values": {"sites": {"Hf1": {"Vzz_1e21_V_per_m2": -0.27, "asymmetry": 0.0, "isotope": "177Hf", "quadrupole_coupling_size_MHz": 22.3, "highest_NQR_line_MHz": 4.77}, "Hf2": {"Vzz_1e21_V_per_m2": -0.33, "asymmetry": 0.0, "isotope": "177Hf", "quadrupole_coupling_size_MHz": 26.5, "highest_NQR_line_MHz": 5.68}, "Pt1": {"Vzz_1e21_V_per_m2": -10.5, "asymmetry": 0.0, "Vzz_axis": "along c"}, "Pt2": {"Vzz_1e21_V_per_m2": -17.7, "asymmetry": 0.0, "Vzz_axis": "along c"}, "Pt3": {"Vzz_1e21_V_per_m2": -10.4, "asymmetry": 0.0, "Vzz_axis": "along c"}, "Pt4": {"Vzz_1e21_V_per_m2": -10.5, "asymmetry": 0.09, "Vzz_axis": "at right angles to c"}, "Pt5": {"Vzz_1e21_V_per_m2": -14.7, "asymmetry": 0.12, "Vzz_axis": "at right angles to c"}, "Sn": {"Vzz_1e21_V_per_m2": 2.68, "asymmetry": 0.0}}}, "structure": {"cell": {"a": 4.009, "c": 16.077}, "sites": [["Hf", "1a", 0, 0, 0], ["Hf", "2g", 0, 0, 0.2495], ["Pt", "1c", 0.5, 0.5, 0], ["Pt", "1d", 0.5, 0.5, 0.5], ["Pt", "2h", 0.5, 0.5, 0.2487], ["Pt", "4i", 0, 0.5, 0.1242], ["Pt", "4i", 0, 0.5, 0.3713], ["Sn", "1b", 0, 0, 0.5]], "relaxed_in": "r²SCAN", "starting_structure": "a guess, made by putting other elements into another crystal's structure, and relaxing or resizing it with learned potentials"}, "ground_state": {"method": "r²SCAN", "program": "dft", "energy_above_hull_meV_per_atom": 0, "magnetic_order": "none"}, "notes_on_the_results": {"notes": ["By Löwdin's projections in the DFT code, Pt2's d orbitals hold 9.09 electrons, and dxy + dx²−y² − (dxz + dyz)/2 − dz² is −0.01, with z along the axis of Vzz; Pt4's d orbitals hold 8.98 electrons, and dxy + dx²−y² − (dxz + dyz)/2 − dz² is −0.02, with z along the axis of Vzz; Pt5's d orbitals hold 9.03 electrons, and dxy + dx²−y² − (dxz + dyz)/2 − dz² is −0.02, with z along the axis of Vzz. These counts move charge from anions to cations, so they compare only between sites with like neighbours, and to about 0.03 electron. A positive imbalance makes Vzz more positive, but uneven p orbitals, which aren't counted, often outweigh it.", "The gradient at Pt1, Pt2, Pt3, Pt4 and Pt5 is what is left of large parts that cancel.", "At Hf1, Hf2 and Sn, a coarser mesh of k-points may change the gradient by up to a quarter, or by 0.04 × 10²¹ V/m² where it is small.", "We haven't compared a gradient at Pt1, Pt2, Pt3, Pt4 and Pt5 with measurement, so the known error doesn't cover it."]}, "run_times": {"this_property": ["r²SCAN single point with electric field gradients (16 atoms, 726 k-points): 2.3 min on 4 vCPUs (Intel Xeon).", "r²SCAN single point with electric field gradients on a coarser k-mesh as a check (16 atoms, 324 k-points): 68 s on 4 vCPUs (Intel Xeon).", "r²SCAN single point (16 atoms, 864 k-points): 53 s on 16 vCPUs (Intel Xeon).", "Together these used 28 vCPU-minutes."]}}